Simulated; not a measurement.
{"formula": "LaYFe10", "space_group": "Pmmm", "property": "orbital make-up of the electronic states", "method": {"name": "r²SCAN, with Löwdin's projections of the states", "program": "our DFT code", "known_error": "In our tests on 61 crystals, our DFT code and VASP agreed within 0.05 eV on a centre and 1 point on a share nine times in ten, but another choice of orbitals often changes a share by 10 to 60% of itself, and typically moves a centre by 0.1 eV, or by 0.3 for an early metal's d and 0.7 for a metal's p."}, "notes": ["Our DFT code projects the states on free atoms' orbitals, made orthogonal by Löwdin's method, and our own script averages over energy, so counts and shares are approximate.", "A shell's centre is the mean energy of the middle 80% of its filled states, over all its element's atoms, and its marks are the means around their 10% and 90% points. Its count includes its share of the bonds, so a formally empty shell has one too.", "Energies are from the Fermi level, and states are counted down to −12 eV, or −17 for La 5d and Y 4d. A shell may have gaps between its marks, so its centre is a mean and needn't be a level. Weight in a distant band can pull a mark far out, and the centre too.", "Densities of states are of both spins, and are converged to about 5%, except beside narrow peaks and in dips. Those at the Fermi level are averaged over about 0.1 eV, so beside a steep edge they take in its tail.", "The rest of the states lies in shells that aren't named, such as most elements' outer s, or in no orbital, as between the atoms. Most metals' empty p shells aren't projected on, so their neighbours' counts and shares take in part of that weight.", "The d shells of La and Y are wide enough to take in part of the neighbours' states, so their weight in the filled states and at the Fermi level can be too high.", "The f shell of La is empty in the free atom, so its count is mixed in from other states, and its weight in the filled states and at the Fermi level depends much on the projection.", "The remaining notes are on the crystal's structure and ground state.", "r²SCAN puts the magnetic metals Cr, Fe and Co too low in energy beside many of their compounds, so one that has been made can seem unstable, most of all where that element is among its competing phases.", "r²SCAN can give a metal moments that are too large, or that the real one lacks, and can choose the wrong order."], "structure": {"cell": {"a": 3.928, "b": 5.221, "c": 9.043}, "sites": [["La", "1a", 0, 0, 0], ["Y", "1g", 0, 0.5, 0.5], ["Fe", "1d", 0.5, 0, 0.5], ["Fe", "1f", 0.5, 0.5, 0], ["Fe", "2q", 0, 0, 0.3372], ["Fe", "2r", 0, 0.5, 0.171], ["Fe", "4v", 0.5, 0.2547, 0.2584]], "relaxed_in": "r²SCAN", "starting_structure": "a guess, made by putting other elements into a known structure and scaling its cell"}, "values": {"filled_shells": {"La 5d": {"electrons_per_atom": 2.6, "centre_eV": -2.34, "lower_mark_eV": -4.7, "upper_mark_eV": -0.5}, "La 4f": {"electrons_per_atom": 0.2, "centre_eV": -1.59, "lower_mark_eV": -3.6, "upper_mark_eV": -0.3}, "Y 4d": {"electrons_per_atom": 2.3, "centre_eV": -2.25, "lower_mark_eV": -4.6, "upper_mark_eV": -0.4}, "Fe 3d": {"electrons_per_atom": 6.7, "centre_eV": -2.45, "lower_mark_eV": -4.2, "upper_mark_eV": -0.8}}, "states_at_the_fermi_level_per_eV_per_atom": 0.77, "mean_states_per_eV_per_atom_in_ranges_from_the_fermi_level": {"−1.5 to 0 eV": 1.26, "−0.3 to 0 eV": 0.93, "0 to 0.3 eV": 0.66, "0 to 1.5 eV": 0.77}, "shares_at_the_fermi_level_percent": {"Fe 3d": 71, "La 5d": 6, "Y 4d": 5, "La 4f": 1, "the rest": 18}, "states_at_the_fermi_level_per_eV_per_atom_of_its_element": {"La 5d": 0.56, "La 4f": 0.051, "Y 4d": 0.43, "Fe 3d": 0.66}}, "ground_state": {"method": "r²SCAN", "program": "our DFT code", "energy_above_hull_meV_per_atom": 74, "magnetic_order": "ferromagnetic"}, "notes_on_the_results": {"notes": ["Within 1.5 eV of the Fermi level the density of states, per eV and atom and averaged over about 0.1 eV, is highest (1.84) at −1.15 eV. Within 1.5 eV of the Fermi level it is lowest (0.55) at +0.55 eV."]}, "run_times": {"this_property": ["Our DFT code, r²SCAN single point with density of states (12 atoms, 252 k-points, 1,768-point k-mesh for the density of states, spin-polarised): 71 s on 16 vCPUs (AMD EPYC)."]}}